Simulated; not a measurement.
{"formula": "Sc2(CN2)3", "space_group": "R-3c", "property": "point defect", "of": {"defect": "interstitial H"}, "method": {"name": "HSE06 supercell at one k-point, with the atoms held where r²SCAN left them after a search in PBEsol, and corrected for its size", "program": "VASP 6.6.1, with our DFT code for the band gap and the permittivities, and pydefect 0.10.1 for the correction", "known_error": "Hydrogen's levels were 0.09 eV from measured ones on average in eight semiconductors, though in wide gaps it came out deep where a shallow state is also seen."}, "notes": ["Charges from +1 to −1 were calculated, in a supercell of 66 atoms whose images lie 10.2 Å apart. There, at one mean-value k-point, away from Γ, VASP relaxed ten defect structures with PBEsol, and then, with r²SCAN, the best at each charge that the defect held. A relaxation stops, often at its first step in the second functional, once it is predicted to gain under 4 meV more in the first or 8 meV in the second, and that gain is counted. One that runs out of steps may have up to 50 meV left. The size correction (after Kumagai and Oba) uses a static permittivity of 7.6 to 18.4 by axis.", "Only its likeliest places were calculated, so a lower one may have been missed. Only the nearest neighbours are listed, so longer bonds may be left out.", "The remaining notes are on the crystal's structure and ground state.", "The gap in r²SCAN is typically 20 to 30% too narrow, by our tests."], "caution": "Some of these results are doubtful; see the notes after them.", "values": {"host_band_gap_eV": 4.67, "stable_charges": [1, -1], "transition_levels": [{"charges": "+1/-1", "above_valence_band_eV": 2.94, "below_conduction_band_eV": 1.73}]}, "structure": {"cell": {"a": 5.958, "c": 28.96}, "sites": [["Sc", "12c", 0, 0, 0.1649], ["C", "18e", 0.3026, 0, 0.25], ["N", "36f", 0.0011, 0.4021, 0.957]], "relaxed_in": "r²SCAN", "starting_structure": "a calculated one from the Materials Project"}, "ground_state": {"method": "r²SCAN", "program": "our DFT code", "energy_above_hull_meV_per_atom": 0, "magnetic_order": "none"}, "notes_on_the_results": {"notes": ["VASP then ran HSE06 on four of the defect's structures and on the perfect cell, with the atoms held. Those are the states that were stable in r²SCAN or might become so, and the hybrid hasn't tested any other charge. The valence-band top is the perfect cell's highest level, moved by r²SCAN's step from its k-point to the true top, and the gap of 4.7 eV is HSE06's by our DFT code.", "As the Fermi level rises through the gap, the defect's charge goes from +1 to −1. (+1/−1) lies 2.94 eV above the valence-band top and 1.73 eV below the conduction-band bottom. It takes more than one electron at once (negative U), and there the charge 0 lies 0.76 eV higher.", "Counting from the valence-band top, the study from r²SCAN's energies, in the same gap, has (+1/−1) at 2.83 eV.", "At a charge of +1, it has 1 N at 1.02 Å. At a charge of −1, it has 1 C at 1.09 Å.", "HSE06 often makes so wide a gap too narrow, by a few tenths of an eV or, in the widest, by over 2 eV, so levels may lie further from one edge or both than is given, and one just inside the true gap may be missed."]}, "run_times": {"this_property": ["Our DFT code, r²SCAN single point (22 atoms, 32 k-points): 6 s on 4 vCPUs (AMD EPYC 9R45).", "Our DFT code, HSE06 single point with band energies (22 atoms, 25 k-points, bands at 6 k-points): 93 s on 16 vCPUs (AMD EPYC).", "Our DFT code, r²SCAN single point with band energies (22 atoms, 64 k-points, bands at 4 k-points): 9 s on 4 vCPUs (AMD EPYC).", "Our DFT code, r²SCAN DFPT Γ-point phonons, permittivity and Born charges with their ground state (22 atoms, 32 k-points, further k-points of its own for the field's response): 82 s on 4 vCPUs (Intel Xeon 6975P-C).", "pydefect, finite-size charge corrections, 16 runs: 2 to 3 s each on 4 vCPUs (AMD EPYC), summing to 44 s.", "Its runs, timed or not, include those on the perfect crystal, and the semilocal search for the defect's structures."]}}